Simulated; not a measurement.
{"material": "amorphous Hf₀.₉Mg₀.₁O₁.₉ on Ge", "family": "amorphous insulators on silicon, germanium and other cubic channels", "design": {"channel": "Ge", "host": "Hf", "guest": "Mg", "share": 0.1, "nitrogen": 0}, "what": "one periodic stack of amorphous Hf₀.₉Mg₀.₁O₁.₉ and Ge(001), with two interfaces", "formula": "Hf38Mg4Ge88O96", "method": "A stack is periodic, with two abrupt interfaces on Ge(001), and has no native oxide, interlayer, hydrogen or fixed charge. The insulator has just enough extra anions to take the electrons of the faces' cut bonds. The insulator was melted and quenched between the faces by the learned potential PET-MAD, with every mass set to 25 u, under restraints that keep the channel whole, its back bonds free of anions, the anions apart and the film unpolarised. Then r²SCAN relaxed it for up to about eight steps at one k-point, with the channel's inner planes held, and lined up the two sides by the potentials at their atoms. The insulator's edges are medians over 6 cells of the glass alone, which PET-MAD quenched and r²SCAN relaxed. They are from PBE0 with 1/ε∞ of exact exchange, in one snapshot of PET-MAD's zero-point and 300 K vibrations. The channel's edges are HSE06's at r²SCAN's lattice, with the valence edge raised as spin–orbit coupling raises r²SCAN's. The code is our DFT code, but for the channel's lattice and spin–orbit shift and the glass's ε∞, which are VASP's.", "check_against_measurements": {"summary": "This method failed its check, against internal photoemission from one group on 12 channels and photoemission from seven groups on silicon. Between channels, a change in the insulator's conduction edge over the channel's valence edge was 0.68 eV off (root mean square), where 0.5 was allowed and predicting no change gives 0.70. A change of insulator was 0.69 eV off for electrons, against 0.64, and 0.87 for holes, against 0.92. Without silica, both were about twice as far off as predicting no change. Against internal photoemission, the conduction edges of insulators other than silica lay 0.5 eV too low on silicon, on average, and 0.5 eV too high on germanium. Barriers for holes were 0.7 eV too high on average, and Al₂O₃'s and HfO₂'s on silicon 0.9 to 2.3 eV too high. Nine of the alloy channels weren't compared, SiGe among them. The channel's gap, which the barrier for electrons subtracts, is unchecked, as are the density, the permittivity and the bonds.", "properties": {}}, "caveats": ["The potential feels no long-range field, and it sets where the ions near the interface end up, and so the interface's dipole. Melting eight pairs again in r²SCAN moved their mean barriers by up to 0.7 eV, and the standard errors leave that out.", "A stack has a gap if r²SCAN gives it over 0.3 eV at its one k-point. The others are averaged in, and the mean is unsound if they are the majority.", "By our own rule, a cell is partly crystallised if its cations' strongest Bragg peak is over half a perfect crystal's. Glassy ones have 0.15 to 0.4 of it, and some lie between.", "The hybrid's gaps of these glasses can miss those of real films by about 2 eV either way. Silica's is 9.9 eV against a measured 8.9 (Afanas'ev and Stesmans, 2000)."], "against_photoemission": "This very pair wasn't compared. In the check's HfO₂ on Ge, the insulator's conduction edge over the channel's valence edge is 0.52 eV above one group's measured value, and the barrier for holes is within 0.1 eV of what follows from that group's gap of the insulator. This design may miss by another amount.", "this_stack": {"electron_barrier_ev": 1.812, "hole_barrier_ev": 3.562, "r2scan_gap_at_one_k_point_ev": 0.941}, "mean_of_all_stacks": {"electron_barrier_ev": 2.635, "hole_barrier_ev": 2.74, "percent_with_a_gap": 90.0}, "partly_crystallised": false, "strongest_bragg_peak_of_the_cations": 0.326, "mean_atom_of_the_channel_faces": {"bonds_to_insulator_anions": 2.188, "bonds_to_insulator_cations": 0.062, "bonds_along_the_face": 0.0, "share_with_under_four_bonds": 0.0}, "largest_force_left_ev_angstrom": 0.232, "quench_ps": 13.8, "structure_from_learned_potential": {"lattice_angstrom": [[11.361, 0.0, 0.0], [0.0, 11.361, 0.0], [0.0, 0.0, 31.15]], "sites_fractional": [["Ge", 0.0185, 0.0219, 0.4586], ["Ge", 0.2302, 0.2369, 0.4537], ["Ge", 0.0165, 0.5062, 0.4576], ["Ge", 0.2263, 0.7358, 0.4627], ["Ge", 0.5033, 0.9899, 0.4533], ["Ge", 0.7701, 0.2549, 0.4563], ["Ge", 0.5325, 0.5434, 0.463], ["Ge", 0.7411, 0.7461, 0.4472], ["Ge", 0.1281, 0.3792, 0.4088], ["Ge", 0.3746, 0.1218, 0.4121], ["Ge", 0.1251, 0.8753, 0.4138], ["Ge", 0.376, 0.6306, 0.416], ["Ge", 0.6223, 0.3793, 0.4172], ["Ge", 0.8756, 0.118, 0.4099], ["Ge", 0.6199, 0.8723, 0.4042], ["Ge", 0.8796, 0.6192, 0.4108], ["Ge", 0.9994, 0.2506, 0.3654], ["Ge", 0.2491, 0.9989, 0.3663], ["Ge", 0.0008, 0.7506, 0.3666], ["Ge", 0.2561, 0.5047, 0.3665], ["Ge", 0.5, 0.2522, 0.3683], ["Ge", 0.7492, 0.9993, 0.3639], ["Ge", 0.4927, 0.7463, 0.3641], ["Ge", 0.7492, 0.4961, 0.3669], ["Ge", 0.125, 0.125, 0.3191], ["Ge", 0.375, 0.375, 0.3191], ["Ge", 0.125, 0.625, 0.3191], ["Ge", 0.375, 0.875, 0.3191], ["Ge", 0.625, 0.125, 0.3191], ["Ge", 0.875, 0.375, 0.3191], ["Ge", 0.625, 0.625, 0.3191], ["Ge", 0.875, 0.875, 0.3191], ["Ge", 0.0, 0.0, 0.2735], ["Ge", 0.25, 0.25, 0.2735], ["Ge", 0.0, 0.5, 0.2735], ["Ge", 0.25, 0.75, 0.2735], ["Ge", 0.5, 0.0, 0.2735], ["Ge", 0.75, 0.25, 0.2735], ["Ge", 0.5, 0.5, 0.2735], ["Ge", 0.75, 0.75, 0.2735], ["Ge", 0.125, 0.375, 0.2279], ["Ge", 0.375, 0.125, 0.2279], ["Ge", 0.125, 0.875, 0.2279], ["Ge", 0.375, 0.625, 0.2279], ["Ge", 0.625, 0.375, 0.2279], ["Ge", 0.875, 0.125, 0.2279], ["Ge", 0.625, 0.875, 0.2279], ["Ge", 0.875, 0.625, 0.2279], ["Ge", 0.0, 0.25, 0.1824], ["Ge", 0.25, 0.0, 0.1824], ["Ge", 0.0, 0.75, 0.1824], ["Ge", 0.25, 0.5, 0.1824], ["Ge", 0.5, 0.25, 0.1824], ["Ge", 0.75, 0.0, 0.1824], ["Ge", 0.5, 0.75, 0.1824], ["Ge", 0.75, 0.5, 0.1824], ["Ge", 0.125, 0.125, 0.1368], ["Ge", 0.375, 0.375, 0.1368], ["Ge", 0.125, 0.625, 0.1368], ["Ge", 0.375, 0.875, 0.1368], ["Ge", 0.625, 0.125, 0.1368], ["Ge", 0.875, 0.375, 0.1368], ["Ge", 0.625, 0.625, 0.1368], ["Ge", 0.875, 0.875, 0.1368], ["Ge", 0.0072, 0.988, 0.0862], ["Ge", 0.2572, 0.2432, 0.09], ["Ge", 0.0028, 0.4999, 0.0903], ["Ge", 0.2466, 0.7541, 0.0898], ["Ge", 0.4965, 0.0002, 0.0887], ["Ge", 0.7573, 0.2422, 0.0886], ["Ge", 0.4979, 0.4987, 0.0877], ["Ge", 0.7529, 0.7524, 0.091], ["Ge", 0.1366, 0.3726, 0.0476], ["Ge", 0.3717, 0.1199, 0.0382], ["Ge", 0.1486, 0.88, 0.0355], ["Ge", 0.3699, 0.6329, 0.0428], ["Ge", 0.6338, 0.3717, 0.0446], ["Ge", 0.879, 0.1112, 0.0392], ["Ge", 0.6259, 0.8748, 0.0459], ["Ge", 0.8842, 0.6355, 0.0456], ["Ge", 0.004, 0.2595, 0.0014], ["Ge", 0.3046, 0.9901, 0.9723], ["Ge", 0.0193, 0.7329, 0.9909], ["Ge", 0.2227, 0.523, 0.9994], ["Ge", 0.5227, 0.2357, 0.9981], ["Ge", 0.7225, 0.0103, 0.9939], ["Ge", 0.5246, 0.7331, 0.9996], ["Ge", 0.7467, 0.519, 0.0041], ["O", 0.9689, 0.7833, 0.9389], ["O", 0.7274, 0.9389, 0.9421], ["O", 0.6134, 0.0583, 0.8847], ["O", 0.5684, 0.3313, 0.8709], ["O", 0.0393, 0.2447, 0.5617], ["O", 0.0204, 0.5137, 0.5937], ["O", 0.3247, 0.271, 0.8877], ["Hf", 0.4097, 0.543, 0.572], ["O", 0.3875, 0.7221, 0.5769], ["O", 0.5583, 0.3786, 0.6709], ["O", 0.4222, 0.7978, 0.8842], ["Hf", 0.3887, 0.0504, 0.7741], ["Hf", 0.3597, 0.8883, 0.5493], ["O", 0.9509, 0.3367, 0.7603], ["O", 0.4313, 0.7494, 0.6838], ["O", 0.8947, 0.7183, 0.6405], ["Hf", 0.3976, 0.4348, 0.906], ["O", 0.1162, 0.1398, 0.4684], ["O", 0.0474, 0.2816, 0.9442], ["Hf", 0.6061, 0.8708, 0.7984], ["O", 0.1149, 0.6285, 0.476], ["Hf", 0.0311, 0.8591, 0.6477], ["Hf", 0.6644, 0.398, 0.611], ["O", 0.3819, 0.3566, 0.5813], ["O", 0.1521, 0.5839, 0.7345], ["O", 0.3812, 0.512, 0.7263], ["Hf", 0.0947, 0.0674, 0.5788], ["O", 0.7812, 0.2103, 0.5138], ["Hf", 0.9062, 0.8934, 0.7856], ["Hf", 0.4902, 0.559, 0.6777], ["O", 0.2788, 0.8943, 0.7736], ["O", 0.4338, 0.8973, 0.4912], ["O", 0.1236, 0.2308, 0.7076], ["O", 0.8017, 0.4313, 0.6465], ["O", 0.0462, 0.4526, 0.6865], ["O", 0.7505, 0.9744, 0.8113], ["Hf", 0.2996, 0.7466, 0.6368], ["Mg", 0.8666, 0.6871, 0.8914], ["Hf", 0.1357, 0.5884, 0.853], ["Hf", 0.478, 0.2336, 0.695], ["Hf", 0.8939, 0.3707, 0.8223], ["O", 0.0341, 0.5157, 0.8108], ["O", 0.6007, 0.2434, 0.582], ["O", 0.6477, 0.8329, 0.8679], ["O", 0.2407, 0.1875, 0.5993], ["Hf", 0.5728, 0.3043, 0.8053], ["O", 0.4385, 0.173, 0.8271], ["Hf", 0.0679, 0.9051, 0.8968], ["Hf", 0.9048, 0.3465, 0.5344], ["O", 0.4178, 0.8794, 0.9732], ["Hf", 0.7019, 0.6042, 0.7632], ["O", 0.2374, 0.1466, 0.7868], ["O", 0.5883, 0.471, 0.7764], ["O", 0.4413, 0.5628, 0.8566], ["O", 0.8835, 0.3622, 0.469], ["O", 0.6442, 0.6483, 0.4754], ["Hf", 0.7832, 0.7731, 0.6891], ["Mg", 0.9954, 0.2032, 0.8912], ["Hf", 0.2048, 0.3421, 0.5609], ["O", 0.7583, 0.788, 0.7598], ["O", 0.4544, 0.9391, 0.8217], ["O", 0.4009, 0.385, 0.8034], ["O", 0.56, 0.5389, 0.6113], ["O", 0.4771, 0.2899, 0.947], ["O", 0.3248, 0.2963, 0.6783], ["Hf", 0.212, 0.4065, 0.7113], ["O", 0.3424, 0.5705, 0.6391], ["Hf", 0.4894, 0.9227, 0.6788], ["O", 0.2368, 0.7689, 0.518], ["O", 0.8686, 0.6093, 0.7141], ["O", 0.5476, 0.5181, 0.9249], ["Hf", 0.1856, 0.7542, 0.7485], ["O", 0.6148, 0.1187, 0.9767], ["Hf", 0.481, 0.1781, 0.8925], ["O", 0.2905, 0.4838, 0.9509], ["O", 0.9064, 0.8425, 0.8533], ["Hf", 0.9335, 0.5383, 0.6474], ["Hf", 0.5667, 0.6607, 0.8871], ["Hf", 0.6455, 0.105, 0.54], ["O", 0.5065, 0.1177, 0.6481], ["O", 0.5248, 0.1967, 0.7541], ["O", 0.5763, 0.7515, 0.9448], ["O", 0.034, 0.7743, 0.7754], ["O", 0.1874, 0.3659, 0.7705], ["O", 0.2367, 0.5175, 0.5562], ["Hf", 0.0913, 0.636, 0.5513], ["Hf", 0.0679, 0.1968, 0.7663], ["O", 0.1616, 0.7551, 0.8742], ["Mg", 0.6941, 0.4405, 0.9009], ["O", 0.9666, 0.9408, 0.5935], ["O", 0.6022, 0.0896, 0.4787], ["O", 0.2773, 0.6747, 0.8033], ["O", 0.9362, 0.0425, 0.8936], ["Hf", 0.5238, 0.9113, 0.9179], ["O", 0.7459, 0.2863, 0.8123], ["O", 0.9813, 0.0432, 0.7729], ["O", 0.4682, 0.0599, 0.5554], ["O", 0.4774, 0.5184, 0.5145], ["O", 0.6424, 0.6298, 0.7023], ["O", 0.9978, 0.5688, 0.8928], ["O", 0.9855, 0.0024, 0.5144], ["O", 0.0252, 0.4689, 0.5146], ["O", 0.7961, 0.5226, 0.9477], ["O", 0.0499, 0.2592, 0.8336], ["Hf", 0.8743, 0.8814, 0.5392], ["O", 0.1711, 0.9596, 0.9443], ["O", 0.1769, 0.8013, 0.6853], ["O", 0.5315, 0.9392, 0.7441], ["O", 0.8098, 0.8485, 0.4806], ["O", 0.2596, 0.293, 0.5057], ["O", 0.137, 0.7434, 0.6053], ["O", 0.3954, 0.0431, 0.9226], ["O", 0.2206, 0.9876, 0.5504], ["Hf", 0.4252, 0.1854, 0.5958], ["O", 0.7229, 0.5986, 0.8698], ["Hf", 0.2969, 0.8439, 0.8397], ["Hf", 0.2667, 0.2912, 0.8267], ["Hf", 0.4239, 0.5574, 0.7921], ["O", 0.2397, 0.4564, 0.8623], ["O", 0.9021, 0.3793, 0.9954], ["O", 0.9468, 0.7245, 0.5421], ["Hf", 0.7747, 0.9696, 0.8783], ["Mg", 0.2226, 0.1308, 0.6728], ["O", 0.6236, 0.6134, 0.0102], ["O", 0.1215, 0.0173, 0.6412], ["O", 0.5583, 0.6936, 0.7933], ["O", 0.9191, 0.881, 0.6991], ["O", 0.6525, 0.8729, 0.6669], ["O", 0.3777, 0.907, 0.6233], ["O", 0.8299, 0.5153, 0.7894], ["O", 0.0823, 0.5809, 0.9765], ["O", 0.3647, 0.0646, 0.7075], ["Hf", 0.9578, 0.4456, 0.9377], ["O", 0.7721, 0.4203, 0.5613], ["Hf", 0.9863, 0.5143, 0.7485], ["O", 0.1843, 0.9686, 0.8548], ["O", 0.8729, 0.3533, 0.8893], ["O", 0.7279, 0.9676, 0.5582]]}, "structure_after_r2scan": {"lattice_angstrom": [[11.361, 0.0, 0.0], [0.0, 11.361, 0.0], [0.0, 0.0, 31.15]], "sites_fractional": [["Ge", 0.0175, 0.0277, 0.457], ["Ge", 0.2286, 0.2375, 0.4541], ["Ge", 0.0147, 0.5067, 0.4573], ["Ge", 0.2216, 0.7375, 0.4622], ["Ge", 0.4976, 0.9889, 0.4525], ["Ge", 0.7667, 0.2587, 0.4547], ["Ge", 0.5268, 0.5455, 0.4633], ["Ge", 0.7343, 0.7429, 0.4462], ["Ge", 0.1274, 0.3794, 0.4094], ["Ge", 0.3716, 0.1225, 0.4122], ["Ge", 0.1226, 0.8774, 0.4142], ["Ge", 0.3727, 0.632, 0.4165], ["Ge", 0.6175, 0.3815, 0.4178], ["Ge", 0.872, 0.1204, 0.4098], ["Ge", 0.6162, 0.8722, 0.404], ["Ge", 0.8774, 0.6197, 0.4112], ["Ge", 0.999, 0.2507, 0.3651], ["Ge", 0.2478, 0.9985, 0.3656], ["Ge", 0.9999, 0.7502, 0.3662], ["Ge", 0.2552, 0.5043, 0.3659], ["Ge", 0.4992, 0.252, 0.3678], ["Ge", 0.7482, 0.9985, 0.3635], ["Ge", 0.4907, 0.7453, 0.3633], ["Ge", 0.7483, 0.4957, 0.3667], ["Ge", 0.125, 0.125, 0.3191], ["Ge", 0.375, 0.375, 0.3191], ["Ge", 0.125, 0.625, 0.3191], ["Ge", 0.375, 0.875, 0.3191], ["Ge", 0.625, 0.125, 0.3191], ["Ge", 0.875, 0.375, 0.3191], ["Ge", 0.625, 0.625, 0.3191], ["Ge", 0.875, 0.875, 0.3191], ["Ge", 0.0, 0.0, 0.2735], ["Ge", 0.25, 0.25, 0.2735], ["Ge", 0.0, 0.5, 0.2735], ["Ge", 0.25, 0.75, 0.2735], ["Ge", 0.5, 0.0, 0.2735], ["Ge", 0.75, 0.25, 0.2735], ["Ge", 0.5, 0.5, 0.2735], ["Ge", 0.75, 0.75, 0.2735], ["Ge", 0.125, 0.375, 0.2279], ["Ge", 0.375, 0.125, 0.2279], ["Ge", 0.125, 0.875, 0.2279], ["Ge", 0.375, 0.625, 0.2279], ["Ge", 0.625, 0.375, 0.2279], ["Ge", 0.875, 0.125, 0.2279], ["Ge", 0.625, 0.875, 0.2279], ["Ge", 0.875, 0.625, 0.2279], ["Ge", 0.0, 0.25, 0.1824], ["Ge", 0.25, 0.0, 0.1824], ["Ge", 0.0, 0.75, 0.1824], ["Ge", 0.25, 0.5, 0.1824], ["Ge", 0.5, 0.25, 0.1824], ["Ge", 0.75, 0.0, 0.1824], ["Ge", 0.5, 0.75, 0.1824], ["Ge", 0.75, 0.5, 0.1824], ["Ge", 0.125, 0.125, 0.1368], ["Ge", 0.375, 0.375, 0.1368], ["Ge", 0.125, 0.625, 0.1368], ["Ge", 0.375, 0.875, 0.1368], ["Ge", 0.625, 0.125, 0.1368], ["Ge", 0.875, 0.375, 0.1368], ["Ge", 0.625, 0.625, 0.1368], ["Ge", 0.875, 0.875, 0.1368], ["Ge", 0.0093, 0.9876, 0.0871], ["Ge", 0.2571, 0.2425, 0.091], ["Ge", 0.0035, 0.4981, 0.0918], ["Ge", 0.2497, 0.7519, 0.0914], ["Ge", 0.4955, 0.0024, 0.0893], ["Ge", 0.7568, 0.2426, 0.089], ["Ge", 0.4995, 0.4976, 0.0886], ["Ge", 0.7518, 0.7536, 0.0921], ["Ge", 0.1355, 0.3704, 0.0488], ["Ge", 0.3723, 0.1228, 0.0387], ["Ge", 0.1539, 0.8797, 0.0386], ["Ge", 0.3728, 0.6317, 0.0442], ["Ge", 0.6354, 0.3743, 0.0447], ["Ge", 0.8788, 0.1091, 0.04], ["Ge", 0.6251, 0.8771, 0.0471], ["Ge", 0.8867, 0.6361, 0.0491], ["Ge", 0.9973, 0.2627, 0.0043], ["Ge", 0.3006, 0.9897, 0.9772], ["Ge", 0.0279, 0.7307, 0.9997], ["Ge", 0.2262, 0.5187, 0.0028], ["Ge", 0.5226, 0.2382, 0.0002], ["Ge", 0.7208, 0.0109, 0.9954], ["Ge", 0.5237, 0.7389, 0.0013], ["Ge", 0.7478, 0.5266, 0.0079], ["O", 0.9757, 0.7836, 0.95], ["O", 0.7265, 0.9439, 0.9433], ["O", 0.6053, 0.0618, 0.8863], ["O", 0.5599, 0.339, 0.8727], ["O", 0.0334, 0.2495, 0.5617], ["O", 0.0108, 0.5273, 0.5948], ["O", 0.3198, 0.2784, 0.8897], ["Hf", 0.4025, 0.5499, 0.5726], ["O", 0.3773, 0.7271, 0.5787], ["O", 0.5606, 0.3683, 0.6713], ["O", 0.4127, 0.8075, 0.887], ["Hf", 0.379, 0.0624, 0.7778], ["Hf", 0.352, 0.8901, 0.5491], ["O", 0.9457, 0.3638, 0.7619], ["O", 0.3658, 0.792, 0.6979], ["O", 0.8761, 0.7281, 0.6398], ["Hf", 0.3959, 0.441, 0.9069], ["O", 0.1136, 0.1439, 0.471], ["O", 0.0376, 0.2822, 0.9467], ["Hf", 0.6005, 0.8795, 0.799], ["O", 0.1093, 0.631, 0.477], ["Hf", 0.0108, 0.8664, 0.6445], ["Hf", 0.6609, 0.3956, 0.6098], ["O", 0.375, 0.3613, 0.5819], ["O", 0.143, 0.6051, 0.7381], ["O", 0.372, 0.5253, 0.7297], ["Hf", 0.0851, 0.073, 0.5776], ["O", 0.7743, 0.2132, 0.5125], ["Hf", 0.8948, 0.9202, 0.7622], ["Hf", 0.4822, 0.53, 0.678], ["O", 0.2654, 0.9153, 0.7776], ["O", 0.4277, 0.8984, 0.4914], ["O", 0.1204, 0.2576, 0.7074], ["O", 0.7937, 0.4362, 0.6466], ["O", 0.0359, 0.4786, 0.6886], ["O", 0.7631, 0.963, 0.8098], ["Hf", 0.2825, 0.7563, 0.6391], ["Mg", 0.8602, 0.6842, 0.9059], ["Hf", 0.1278, 0.5982, 0.8561], ["Hf", 0.4609, 0.2348, 0.6968], ["Hf", 0.8857, 0.3937, 0.8244], ["O", 0.0206, 0.5402, 0.8129], ["O", 0.595, 0.2412, 0.5824], ["O", 0.6358, 0.8395, 0.8671], ["O", 0.2326, 0.1942, 0.6017], ["Hf", 0.5636, 0.3175, 0.8065], ["O", 0.4309, 0.1814, 0.8285], ["Hf", 0.0585, 0.9071, 0.9024], ["Hf", 0.8991, 0.3461, 0.5327], ["O", 0.4185, 0.8828, 0.9765], ["Hf", 0.6892, 0.6131, 0.76], ["O", 0.2261, 0.1631, 0.7886], ["O", 0.5786, 0.4812, 0.7756], ["O", 0.4364, 0.5731, 0.8586], ["O", 0.8806, 0.3654, 0.4681], ["O", 0.6402, 0.6476, 0.4766], ["Hf", 0.7504, 0.7773, 0.6848], ["Mg", 0.9868, 0.2119, 0.8911], ["Hf", 0.2, 0.3469, 0.5607], ["O", 0.7335, 0.7987, 0.7522], ["O", 0.4477, 0.9476, 0.8235], ["O", 0.395, 0.3985, 0.8073], ["O", 0.5515, 0.531, 0.6112], ["O", 0.4792, 0.2925, 0.9488], ["O", 0.3257, 0.3307, 0.6815], ["Hf", 0.204, 0.4308, 0.7144], ["O", 0.3419, 0.5846, 0.6429], ["Hf", 0.4593, 0.937, 0.6823], ["O", 0.2296, 0.7729, 0.5179], ["O", 0.844, 0.6188, 0.7133], ["O", 0.5429, 0.5248, 0.9274], ["Hf", 0.1903, 0.7764, 0.7454], ["O", 0.6177, 0.1231, 0.98], ["Hf", 0.4756, 0.1819, 0.8942], ["O", 0.2914, 0.4855, 0.9535], ["O", 0.8951, 0.8326, 0.8755], ["Hf", 0.9215, 0.5485, 0.6473], ["Hf", 0.564, 0.668, 0.8886], ["Hf", 0.6385, 0.106, 0.5386], ["O", 0.4847, 0.121, 0.6483], ["O", 0.5154, 0.2118, 0.7555], ["O", 0.5748, 0.7581, 0.9461], ["O", 0.0278, 0.8112, 0.7687], ["O", 0.1829, 0.3848, 0.7733], ["O", 0.2284, 0.5224, 0.5595], ["Hf", 0.0838, 0.6421, 0.5502], ["Hf", 0.0616, 0.2223, 0.7658], ["O", 0.1544, 0.7622, 0.877], ["Mg", 0.6897, 0.4464, 0.9044], ["O", 0.9552, 0.9491, 0.5906], ["O", 0.5967, 0.0886, 0.4779], ["O", 0.2739, 0.6911, 0.8042], ["O", 0.934, 0.0503, 0.8938], ["Hf", 0.5193, 0.9186, 0.9192], ["O", 0.7386, 0.3093, 0.8136], ["O", 0.9687, 0.0734, 0.7615], ["O", 0.4623, 0.0601, 0.555], ["O", 0.4691, 0.5251, 0.5153], ["O", 0.6152, 0.6325, 0.6987], ["O", 0.9995, 0.5722, 0.8983], ["O", 0.9802, 0.0044, 0.5125], ["O", 0.0207, 0.4703, 0.5151], ["O", 0.7988, 0.5339, 0.9513], ["O", 0.0386, 0.2763, 0.834], ["Hf", 0.8661, 0.8853, 0.5361], ["O", 0.1658, 0.9645, 0.9498], ["O", 0.1432, 0.8104, 0.6837], ["O", 0.5204, 0.96, 0.7464], ["O", 0.8002, 0.8484, 0.4793], ["O", 0.2595, 0.2953, 0.5064], ["O", 0.1246, 0.7545, 0.6049], ["O", 0.3921, 0.0507, 0.9278], ["O", 0.2153, 0.9932, 0.5521], ["Hf", 0.4185, 0.1872, 0.5942], ["O", 0.72, 0.6027, 0.875], ["Hf", 0.288, 0.855, 0.8428], ["Hf", 0.2599, 0.3035, 0.8292], ["Hf", 0.4153, 0.5723, 0.7942], ["O", 0.2326, 0.4662, 0.8647], ["O", 0.8967, 0.3837, 0.9991], ["O", 0.9389, 0.7292, 0.542], ["Hf", 0.7802, 0.9633, 0.8789], ["Mg", 0.2028, 0.1477, 0.6703], ["O", 0.6233, 0.6192, 0.0115], ["O", 0.1008, 0.0284, 0.6413], ["O", 0.5525, 0.7034, 0.794], ["O", 0.8851, 0.8981, 0.6962], ["O", 0.6165, 0.8731, 0.6666], ["O", 0.3625, 0.911, 0.6243], ["O", 0.8175, 0.5372, 0.7905], ["O", 0.0863, 0.5805, 0.9827], ["O", 0.3465, 0.0842, 0.7097], ["Hf", 0.9566, 0.4476, 0.9415], ["O", 0.7686, 0.4199, 0.5611], ["Hf", 0.9734, 0.5402, 0.7498], ["O", 0.177, 0.9765, 0.8612], ["O", 0.8669, 0.3646, 0.8917], ["O", 0.7218, 0.9705, 0.5576]]}, "definitions": "The barrier for holes is the channel's valence edge less the insulator's, and that for electrons is the insulator's conduction edge less the channel's. By our own rule, the glass's valence edge passes over one filled level for every 20 anions, which in oxides usually puts it 0.2 to 0.7 eV under the highest, and with nitrogen can put it further. Its conduction edge passes over up to as many empty levels that are spread over fewer than ten atoms.", "run_times": ["r²SCAN and HSE06 on the channel's crystal in our DFT code (8 atoms): 44 s on 16 vCPUs (Intel Xeon).", "melt, quench and vibrations of the glass with PET-MAD, 6 runs (104 atoms): 1,799 to 2,653 s each on 4 vCPUs (AMD EPYC).", "r²SCAN relaxation of the glass in our DFT code, 6 runs (104 atoms): 200 to 712 s each on 16 vCPUs (AMD EPYC).", "levels of the glass in our DFT code, once with HSE06 and twice with dielectric-dependent PBE0, 6 runs (104 atoms): 451 to 629 s each on 16 vCPUs (AMD EPYC).", "melt and quench of the insulator on the channel with PET-MAD, 10 runs (226 atoms): 525 to 1,452 s each on 16 vCPUs (AMD EPYC, Intel Xeon).", "r²SCAN relaxation of the stack in our DFT code, 10 runs (226 atoms): 323 to 952 s each on 16 vCPUs (Intel Xeon)."]}